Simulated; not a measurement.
{"material": "KTa₀.₅Nb₀.₅O₃/LaGa₀.₇₅Y₀.₂₅O₃ on SrTiO₃(001)", "family": "junctions of perovskite oxides", "design": {"substrate": "SrTiO3", "face": "001", "first": "KTa0.5Nb0.5O3", "second": "LaGa0.75Y0.25O3"}, "junction": "KTa₀.₅Nb₀.₅O₃/LaGa₀.₇₅Y₀.₂₅O₃ on SrTiO₃(001)", "structure": "perovskite", "substrate": "SrTiO₃", "face": "(001)", "method": {"program": "dft", "version": "0.2.0 for most permittivities and relaxations of superlattices", "settings": "PAW at 520 eV. Each layer is relaxed in r²SCAN as a strained bulk crystal. Its band edges are those of a dielectric-dependent hybrid, which is PBE0 with its share of exact exchange set once to the inverse of the layer's electronic permittivity in r²SCAN. r²SCAN adds the shifts from a finer k-mesh and from spin–orbit coupling. The potentials at the atoms of an r²SCAN superlattice line up the two layers, whose middles are held while the interfaces relax, and the barriers are the mean of its two interfaces'."}, "check_against_measurements": {"summary": "The barrier for holes was compared with five measured junctions (Schafranek et al., 2011; Treske et al., 2015; Baniecki et al., 2017; Kim et al., 2019; Hoffmann et al., 2026), which are too few for a verdict. Two of the five are photoemission values that their authors think 0.3 and 0.4 eV too small, and two more junctions were left out since laboratories disagree. Its mean error was 0.58 eV in a value, more than the measured values' mean size of 0.34 eV, and 0.43 eV in a change between two junctions, which beats predicting no change (0.73 eV) only through one of the five. Two barriers calculated as 1.1 eV were measured as 0.16 and 0.30 eV, and one calculated as −0.54 eV as 0.15 eV. HSE06, which hadn't been chosen beforehand, did better on the same five, with 0.37 eV in a value and 0.16 eV in a change. The barrier for electrons did worse than predicting no change, with a mean error of 1.2 eV on six junctions, whose values were derived from valence offsets and gaps, or from tunnelling fits that their authors call underestimates (Kim et al., 2017 and 2019; Cho et al., 2021). Alloys and the gaps are unchecked.", "properties": {"barrier for holes": {"bar": "missed, with too few cases, an error in a change of 0.43 eV, against a bar of 0.35 and 0.73 for predicting no change, and an error in a value of 0.58 eV, against a bar of 0.17", "least_change_taken_as_resolved": "0.75 eV"}}, "failed": {"barrier for electrons": "an error in a change of 0.83 eV, against a bar of 0.13 and 0.27 for predicting no change"}}, "warnings": "An alloy is one small ordered cell, the interfaces are undoped, and the atoms don't vibrate. Whether a layer could be grown, or would relax its strain, separate or take another structure, is untested. Each bulk layer keeps a centre of inversion, so a ferroelectric is calculated unpolarised. The superlattice's free planes can polarise. In five junctions with a titanate, barring their moves in the plane changed the r²SCAN line-up by up to 0.05 eV. Relaxed in the DFT code's r²SCAN, eleven alloys' lattice constants lay from 0.1% below to 0.8% above the interpolated ones, so an alloy's strains can be out by that much. Two B cations in equal amounts are in rock-salt order, whose gap may be far from a random alloy's. The layers share an AO plane at one interface and a BO₂ plane at the other, and the barriers are the mean of the two. Those planes leave no charge even where the cations' valences differ, so any electron gas is left out.", "definitions": "The barrier for electrons is the second layer's conduction edge less the first's, and that for holes is the first's valence edge less the second's. Of the four methods, the last is the result, and the only one that the check against measurements speaks of. The substrate only sets the lattice in the plane. Strain is positive under tension, against a lattice that in an alloy is interpolated linearly between calculated ones.", "barriers_from_the_first_layer_into_the_second_eV": {"r²SCAN": {"electrons": 2.89, "holes": -0.31}, "HSE06": {"electrons": 2.99, "holes": -0.253}, "dielectric-dependent hybrid": {"electrons": 3.023, "holes": -0.086}, "that hybrid with spin–orbit coupling": {"electrons": 3.108, "holes": -0.087}}, "calculated_alignment": "between straddling and staggered, as one barrier is under 0.1 eV", "layers": [{"material": "KTa₀.₅Nb₀.₅O₃", "is_an_ordered_model_of_an_alloy": true, "strains_along_the_cell_vectors_in_the_plane_percent": [-2.18, -2.18], "principal_strains_in_the_plane_percent": [-2.18, -2.18], "strain_along_the_growth_percent": 0.86, "mean_bonds_A": {"Ta–O": 1.972, "Nb–O": 1.974}, "mean_B_O_B_angles_degrees": {"in the plane": 179.9, "across the plane": 180.0}, "electronic_permittivity_r2scan": 5.23, "share_of_exact_exchange": 0.191, "orbitals_of_the_edges_r2scan": {"valence": {"O 2p": 0.999}, "conduction": {"Ta 5d": 0.428, "Nb 4d": 0.568}}, "gap_eV": {"r²SCAN": 2.3, "HSE06": 3.226, "dielectric-dependent hybrid": 3.461, "that hybrid with spin–orbit coupling": 3.378}, "structure_before_relaxing_A": {"symbols": ["O", "O", "O", "O", "O", "O", "O", "O", "O", "O", "O", "O", "Ta", "Nb", "Nb", "Ta", "K", "K", "K", "K"], "cell": [[5.524, 0.0, 0.0], [0.0, 5.524, 0.0], [0.0, 0.0, 8.092222]], "positions": [[1.2429, 1.5191, -0.202307], [4.0049, 1.2429, 0.202307], [1.5191, 4.2811, -0.202307], [4.2811, 4.0049, 0.202307], [0.276198, 0.0, 2.023055], [2.485802, 2.762, 2.023055], [1.2429, 1.5191, 4.248418], [4.0049, 1.2429, 3.843804], [1.5191, 4.2811, 4.248418], [4.2811, 4.0049, 3.843804], [-0.276198, 0.0, 6.069166], [3.038198, 2.762, 6.069166], [0.0, 0.0, 0.0], [2.762, 2.762, 0.0], [0.0, 0.0, 4.046111], [2.762, 2.762, 4.046111], [2.762, 0.0, 2.023055], [0.0, 2.762, 2.023055], [2.762, 0.0, 6.069166], [0.0, 2.762, 6.069166]]}, "structure_after_relaxing_A": {"symbols": ["O", "O", "O", "O", "O", "O", "O", "O", "O", "O", "O", "O", "Ta", "Nb", "Nb", "Ta", "K", "K", "K", "K"], "cell": [[5.524, 0.0, 0.0], [0.0, 5.524, 0.0], [0.000159, 0.0, 8.055068]], "positions": [[1.381514, 1.382633, 8.055112], [4.141329, 1.381298, -6.7e-05], [1.382831, 4.142702, 8.055135], [4.142646, 4.141367, -4.4e-05], [-2.8e-05, -3.6e-05, 2.007896], [2.762108, 2.761964, 2.019638], [1.379409, 1.380702, 4.027467], [4.143434, 1.379367, 4.027578], [1.380726, 4.144633, 4.02749], [4.144751, 4.143298, 4.027601], [5.524188, 3.6e-05, 6.047172], [2.762051, 2.762036, 6.03543], [0.0, -0.0, 0.0], [2.762, 2.762, 0.0], [8e-05, -0.0, 4.027534], [2.76208, 2.762, 4.027534], [2.762051, -1.1e-05, 2.01378], [2.8e-05, 2.761989, 2.013754], [2.762108, 1.1e-05, 6.041288], [0.000131, 2.762011, 6.041314]]}}, {"material": "LaGa₀.₇₅Y₀.₂₅O₃", "is_an_ordered_model_of_an_alloy": true, "strains_along_the_cell_vectors_in_the_plane_percent": [-1.92, -1.92], "principal_strains_in_the_plane_percent": [-1.92, -1.92], "strain_along_the_growth_percent": 2.78, "mean_bonds_A": {"Ga–O": 1.996, "Y–O": 2.182}, "mean_B_O_B_angles_degrees": {"in the plane": 151.8, "across the plane": 155.2}, "electronic_permittivity_r2scan": 4.54, "share_of_exact_exchange": 0.22, "orbitals_of_the_edges_r2scan": {"valence": {"O 2p": 0.935, "Ga 3d": 0.014, "Y 4p": 0.01, "La 5p": 0.011, "La 5d": 0.018, "La 4f": 0.008}, "conduction": {"O 2s": 0.192, "O 2p": 0.094, "Ga 4s": 0.282, "Y 5s": 0.022, "Y 4d": 0.034, "La 5s": 0.016, "La 6s": 0.107, "La 5d": 0.081, "La 4f": 0.169}}, "gap_eV": {"r²SCAN": 4.88, "HSE06": 5.964, "dielectric-dependent hybrid": 6.398, "that hybrid with spin–orbit coupling": 6.398}, "structure_before_relaxing_A": {"symbols": ["O", "O", "O", "O", "O", "O", "O", "O", "O", "O", "O", "O", "Ga", "Ga", "Ga", "Y", "La", "La", "La", "La"], "cell": [[5.524, 0.0, 0.0], [0.0, 5.524, 0.0], [0.0, 0.0, 8.057061]], "positions": [[1.2429, 1.5191, -0.201448], [4.0049, 1.2429, 0.201448], [1.5191, 4.2811, -0.201448], [4.2811, 4.0049, 0.201448], [0.27617, 0.0, 2.014265], [2.48583, 2.762, 2.014265], [1.2429, 1.5191, 4.229978], [4.0049, 1.2429, 3.827082], [1.5191, 4.2811, 4.229978], [4.2811, 4.0049, 3.827082], [-0.27617, 0.0, 6.042796], [3.03817, 2.762, 6.042796], [0.0, 0.0, 0.0], [2.762, 2.762, 0.0], [0.0, 0.0, 4.02853], [2.762, 2.762, 4.02853], [2.762, 0.0, 2.014265], [0.0, 2.762, 2.014265], [2.762, 0.0, 6.042796], [0.0, 2.762, 6.042796]]}, "structure_after_relaxing_A": {"symbols": ["O", "O", "O", "O", "O", "O", "O", "O", "O", "O", "O", "O", "Ga", "Ga", "Ga", "Y", "La", "La", "La", "La"], "cell": [[5.524, 0.0, 0.0], [0.0, 5.524, 0.0], [-0.081027, 0.005986, 8.185138]], "positions": [[1.144975, 1.538161, 7.841967], [3.992862, 1.22271, 0.337446], [1.450111, 4.307276, 7.847692], [4.297998, 3.991825, 0.343171], [0.453266, 0.101302, 1.970274], [2.333191, 2.83008, 1.909026], [0.932236, 1.606127, 4.468362], [3.917385, 1.010518, 3.676653], [1.525588, 4.519468, 4.508485], [4.510737, 3.923859, 3.716775], [4.989707, -0.095316, 6.214864], [3.109782, 2.699906, 6.276112], [-0.0, 0.0, -0.0], [2.762, 2.762, 0.0], [-0.040513, 0.002993, 4.092569], [2.721487, 2.764993, 4.092569], [2.806238, -0.150878, 1.935807], [-0.060889, 2.56958, 1.968862], [2.636735, 0.156864, 6.24933], [-0.020138, 2.960406, 6.216276]]}}], "superlattice": {"thicknesses_A": {"KTa₀.₅Nb₀.₅O₃": 22.2, "LaGa₀.₇₅Y₀.₂₅O₃": 26.6}, "atoms_held": [1, 3, 6, 8, 11, 14, 17, 20, 23, 26, 29, 31, 34, 36, 39, 42, 45, 48, 51, 53, 56, 59, 63, 66, 70, 73, 76, 79, 82, 85, 89, 92, 95, 98, 102, 105, 108, 111, 115, 118], "structure_before_relaxing_A": {"symbols": ["O", "O", "O", "O", "O", "O", "O", "O", "O", "O", "O", "O", "O", "O", "O", "O", "O", "O", "O", "O", "O", "O", "O", "O", "O", "O", "O", "O", "O", "O", "O", "O", "O", "Ta", "Ta", "Ta", "Nb", "Nb", "Nb", "Nb", "Nb", "Ta", "Ta", "Ta", "K", "K", "K", "K", "K", "K", "K", "K", "K", "K", "K", "O", "O", "O", "O", "O", "O", "O", "O", "O", "O", "O", "O", "O", "O", "O", "O", "O", "O", "O", "O", "O", "O", "O", "O", "O", "O", "O", "O", "O", "O", "O", "O", "O", "O", "O", "O", "O", "O", "O", "Ga", "Ga", "Ga", "Ga", "Ga", "Ga", "Ga", "Ga", "Ga", "Ga", "Y", "Y", "Y", "La", "La", "La", "La", "La", "La", "La", "La", "La", "La", "La", "La", "La"], "cell": [[5.524, 0.0, 0.0], [0.0, 5.524, 0.0], [-0.2629, 0.019454, 48.753136]], "positions": [[1.381355, 1.382633, 4.4e-05], [1.381514, 1.382633, 8.055112], [1.381673, 1.382633, 16.11018], [4.141488, 1.381298, 8.055001], [4.141647, 1.381298, 16.110069], [1.382672, 4.142702, 6.7e-05], [1.382831, 4.142702, 8.055135], [1.38299, 4.142702, 16.110203], [4.142805, 4.141367, 8.055024], [4.142964, 4.141367, 16.110092], [-2.8e-05, 5.523964, 2.007896], [0.000131, 5.523964, 10.062964], [0.00029, 5.523964, 18.118032], [2.762108, 2.761964, 2.019638], [2.762267, 2.761964, 10.074706], [2.762426, 2.761964, 18.129774], [1.379409, 1.380702, 4.027467], [1.379568, 1.380702, 12.082535], [1.379727, 1.380702, 20.137603], [4.143434, 1.379367, 4.027578], [4.143593, 1.379367, 12.082646], [4.143752, 1.379367, 20.137714], [1.380726, 4.144633, 4.02749], [1.380885, 4.144633, 12.082558], [1.381044, 4.144633, 20.137626], [4.144751, 4.143298, 4.027601], [4.14491, 4.143298, 12.082669], [4.145069, 4.143298, 20.137737], [0.000188, 5.524036, 6.047172], [0.000347, 5.524036, 14.10224], [2.762051, 2.762036, 6.03543], [2.76221, 2.762036, 14.090498], [2.762369, 2.762036, 22.145566], [-0.0, 0.0, 0.0], [0.000159, 5.524, 8.055068], [0.000318, 5.524, 16.110136], [2.762159, 2.762, 8.055068], [2.762318, 2.762, 16.110136], [8e-05, 5.524, 4.027534], [0.000239, 5.524, 12.082602], [0.000398, 5.524, 20.13767], [2.76208, 2.762, 4.027534], [2.762239, 2.762, 12.082602], [2.762398, 2.762, 20.13767], [2.762051, 5.523989, 2.01378], [2.76221, 5.523989, 10.068848], [2.762369, 5.523989, 18.123916], [2.8e-05, 2.761989, 2.013754], [0.000187, 2.761989, 10.068822], [0.000346, 2.761989, 18.12389], [2.762108, 5.524011, 6.041288], [2.762267, 5.524011, 14.096356], [0.000131, 2.762011, 6.041314], [0.00029, 2.762011, 14.096382], [0.000449, 2.762011, 22.15145], [1.206182, 1.533671, 23.854551], [1.125155, 1.539658, 32.039689], [1.044128, 1.545644, 40.224827], [3.973042, 1.224206, 24.535168], [3.892015, 1.230192, 32.720306], [3.810988, 1.236178, 40.905444], [3.992862, 1.22271, 0.337446], [1.511318, 4.302786, 23.860276], [1.430291, 4.308772, 32.045414], [1.349264, 4.314758, 40.230552], [4.278178, 3.993321, 24.540893], [4.197151, 3.999307, 32.726031], [4.116124, 4.005293, 40.911169], [4.297998, 3.991825, 0.343171], [0.433446, 0.102799, 26.167996], [0.352419, 0.108785, 34.353134], [0.271392, 0.114771, 42.538272], [2.313371, 2.831576, 26.106748], [2.232344, 2.837562, 34.291886], [2.151317, 2.843548, 42.477024], [0.912416, 1.607624, 28.666084], [0.831389, 1.61361, 36.851222], [0.750362, 1.619596, 45.03636], [3.897565, 1.012014, 27.874375], [3.816538, 1.018, 36.059513], [3.735511, 1.023986, 44.244651], [1.505768, 4.520964, 28.706207], [1.424741, 4.52695, 36.891345], [1.343714, 4.532936, 45.076483], [4.490917, 3.925355, 27.914497], [4.40989, 3.931341, 36.099635], [4.328863, 3.937327, 44.284773], [5.050914, 5.424195, 22.227448], [4.969887, 5.43018, 30.412586], [4.88886, 5.436167, 38.597724], [4.807833, 5.442152, 46.782862], [3.089962, 2.701402, 30.473834], [3.008935, 2.707388, 38.658972], [2.927908, 2.713374, 46.84411], [-0.01982, 5.525496, 24.197722], [-0.100847, 5.531483, 32.38286], [-0.181874, 5.537468, 40.567998], [2.74218, 2.763497, 24.197722], [2.661153, 2.769483, 32.38286], [2.580126, 2.775469, 40.567998], [2.762, 2.762, 0.0], [-0.060333, 5.52849, 28.290291], [-0.14136, 5.534476, 36.475429], [-0.222387, 5.540462, 44.660567], [2.701667, 2.76649, 28.290291], [2.62064, 2.772476, 36.475429], [2.539613, 2.778462, 44.660567], [2.786418, 5.374618, 26.133529], [2.705391, 5.380604, 34.318667], [2.624364, 5.386591, 42.503805], [-0.080709, 2.571076, 26.166584], [-0.161736, 2.577063, 34.351722], [5.281237, 2.583049, 42.53686], [2.697942, 0.152375, 22.261914], [2.616915, 0.158361, 30.447052], [2.535888, 0.164347, 38.63219], [2.454861, 0.170333, 46.817328], [-0.039958, 2.961902, 30.413998], [-0.120985, 2.967888, 38.599136], [-0.202012, 2.973874, 46.784274]]}, "structure_after_relaxing_A": {"symbols": ["O", "O", "O", "O", "O", "O", "O", "O", "O", "O", "O", "O", "O", "O", "O", "O", "O", "O", "O", "O", "O", "O", "O", "O", "O", "O", "O", "O", "O", "O", "O", "O", "O", "Ta", "Ta", "Ta", "Nb", "Nb", "Nb", "Nb", "Nb", "Ta", "Ta", "Ta", "K", "K", "K", "K", "K", "K", "K", "K", "K", "K", "K", "O", "O", "O", "O", "O", "O", "O", "O", "O", "O", "O", "O", "O", "O", "O", "O", "O", "O", "O", "O", "O", "O", "O", "O", "O", "O", "O", "O", "O", "O", "O", "O", "O", "O", "O", "O", "O", "O", "O", "Ga", "Ga", "Ga", "Ga", "Ga", "Ga", "Ga", "Ga", "Ga", "Ga", "Y", "Y", "Y", "La", "La", "La", "La", "La", "La", "La", "La", "La", "La", "La", "La", "La"], "cell": [[5.524, 0.0, 0.0], [0.0, 5.524, 0.0], [-0.2629, 0.019454, 48.753136]], "positions": [[1.427917, 1.366032, -0.299078], [1.381514, 1.382633, 8.055112], [1.38621, 1.37073, 16.101145], [4.141488, 1.381298, 8.055001], [4.143672, 1.385747, 16.132547], [1.379079, 4.143368, -0.293313], [1.382831, 4.142702, 8.055135], [1.369449, 4.129592, 16.105671], [4.142805, 4.141367, 8.055024], [4.130412, 4.144246, 16.124243], [0.116294, 5.534106, 1.992216], [0.000131, 5.523964, 10.062964], [0.028933, 5.519878, 18.13092], [2.692825, 2.766594, 2.033012], [2.762267, 2.761964, 10.074706], [2.710616, 2.765716, 18.150377], [1.382581, 1.384258, 4.061126], [1.379568, 1.380702, 12.082535], [1.243116, 1.507262, 20.233664], [4.159164, 1.38232, 3.994879], [4.143593, 1.379367, 12.082646], [3.948313, 1.19048, 20.15017], [1.385389, 4.158483, 4.059023], [1.380885, 4.144633, 12.082558], [1.58081, 4.343337, 20.318143], [4.159043, 4.158092, 3.993469], [4.14491, 4.143298, 12.082669], [4.298283, 3.980116, 20.084252], [-0.010438, 5.527679, 6.04867], [0.000347, 5.524036, 14.10224], [2.7796, 2.766264, 6.046854], [2.76221, 2.762036, 14.090498], [2.891096, 2.759023, 22.119279], [-0.021197, 0.023894, 0.083918], [0.000159, 5.524, 8.055068], [-0.002303, 5.519222, 16.119084], [2.762159, 2.762, 8.055068], [2.754108, 2.758145, 16.105155], [0.016159, 5.532627, 4.088208], [0.000239, 5.524, 12.082602], [-0.026707, 5.513555, 20.183274], [2.765674, 2.770121, 3.958063], [2.762239, 2.762, 12.082602], [2.759516, 2.757978, 20.164287], [2.784581, 5.540734, 2.001127], [2.76221, 5.523989, 10.068848], [2.753928, 5.51292, 18.109021], [0.000527, 2.782561, 2.000249], [0.000187, 2.761989, 10.068822], [-0.008941, 2.742528, 18.10473], [2.768279, 5.527893, 6.042694], [2.762267, 5.524011, 14.096356], [0.002879, 2.766301, 6.042501], [0.00029, 2.762011, 14.096382], [0.005335, 2.756526, 22.311401], [1.479954, 1.277653, 23.981492], [1.125155, 1.539658, 32.039689], [1.040273, 1.542647, 40.232567], [4.121191, 1.334673, 24.388755], [3.892015, 1.230192, 32.720306], [3.809676, 1.2335, 40.907858], [4.22536, 1.451974, 0.013284], [1.445596, 4.196828, 24.010374], [1.430291, 4.308772, 32.045414], [1.345835, 4.314105, 40.235204], [4.125656, 4.165099, 24.39762], [4.197151, 3.999307, 32.726031], [4.112862, 4.004429, 40.912494], [4.115177, 4.211419, 0.032893], [0.363326, 0.116118, 26.185977], [0.352419, 0.108785, 34.353134], [0.247197, 0.100242, 42.538817], [2.384449, 2.78019, 26.098068], [2.232344, 2.837562, 34.291886], [2.16048, 2.835257, 42.465485], [0.89939, 1.634368, 28.619992], [0.831389, 1.61361, 36.851222], [0.710207, 1.652974, 44.966405], [3.841327, 0.968387, 27.930158], [3.816538, 1.018, 36.059513], [3.712551, 0.973019, 44.290111], [1.512089, 4.541421, 28.675214], [1.424741, 4.52695, 36.891345], [1.426141, 4.587118, 44.984115], [4.53032, 3.897566, 27.864111], [4.40989, 3.931341, 36.099635], [4.371634, 3.88985, 44.346129], [5.316049, 5.50765, 22.118936], [4.976379, 5.423964, 30.408152], [4.88886, 5.436167, 38.597724], [4.954814, 5.482421, 46.737873], [3.090144, 2.710499, 30.467906], [3.008935, 2.707388, 38.658972], [2.843377, 2.762099, 46.80552], [0.036591, 5.505077, 24.217962], [-0.100847, 5.531483, 32.38286], [-0.190513, 5.535404, 40.559821], [2.726523, 2.748423, 24.163245], [2.661153, 2.769483, 32.38286], [2.581814, 2.773009, 40.562174], [2.794665, 2.78496, 0.059258], [-0.066455, 5.544143, 28.258726], [-0.14136, 5.534476, 36.475429], [-0.192416, 5.52139, 44.61581], [2.716168, 2.786871, 28.278154], [2.62064, 2.772476, 36.475429], [2.535234, 2.755585, 44.645787], [2.758883, 5.470495, 26.100479], [2.705391, 5.380604, 34.318667], [2.612654, 5.379858, 42.507898], [-0.044698, 2.666659, 26.08349], [-0.161736, 2.577063, 34.351722], [5.286145, 2.58155, 42.531641], [2.773599, -0.010266, 22.437368], [2.622208, 0.167649, 30.428356], [2.535888, 0.164347, 38.63219], [2.523223, 0.065135, 46.800007], [-0.029648, 2.966283, 30.398118], [-0.120985, 2.967888, 38.599136], [-0.244475, 2.856408, 46.767545]]}}, "run_times": ["r²SCAN relaxation of a strained layer in the DFT code, 4 runs (20 atoms): 36 to 114 s each on 16 vCPUs (AMD EPYC, Intel Xeon).", "r²SCAN bands and permittivity of a strained layer in the DFT code (20 atoms): 442 s on 16 vCPUs (AMD EPYC).", "r²SCAN, HSE06, dielectric-dependent hybrid and spin–orbit levels of a strained layer in the DFT code, 2 runs (20 atoms): 186 to 277 s each on 16 vCPUs (AMD EPYC, Intel Xeon).", "r²SCAN bands and permittivity of a strained layer in the DFT code (20 atoms): 153 s on 16 vCPUs (Intel Xeon).", "r²SCAN relaxation of the superlattice (120 atoms): 619 s on 16 vCPUs (Intel Xeon)."]}